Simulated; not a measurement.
{"formula": "Sr3In8Ge3", "space_group": "Immm", "property": "relaxed structure and formation energy", "method": {"name": "r²SCAN", "program": "dft", "known_error": "On alloys and other crystals with few anions or none in our tests, it missed measured formation enthalpies by 0.05 eV per atom and volumes by 1.5% on average. Its competing phases and elements may have used any of our builds. Put on one zero, their energies agreed within 0.13 meV per atom in nine of ten, but about one magnetic run in fifty ended in another state."}, "notes": ["The hull is built from a list of measured and predicted phases of these elements, in the same method. Most of those were relaxed by a learned potential and then loosely by DFT, which in a few left the potential's cell as it was.", "The states at the Fermi level are averaged over about 0.1 eV.", "A label such as Sr1 counts that element's sites, in the structure's order.", "The formation energy is relative to fcc Sr (ferromagnetic in r²SCAN, unlike the real metal; the moments lower that metal by about 8 meV per Sr atom), tetragonal In and diamond Ge.", "Our list of phases has no other structure of this formula, so none was compared."], "structure": {"cell": {"a": 5, "b": 11.169, "c": 13.468}, "sites": [["Sr", "2a", 0, 0, 0], ["Sr", "4i", 0, 0, 0.3257], ["In", "8l", 0, 0.2755, 0.1365], ["In", "8l", 0, 0.3715, 0.3419], ["Ge", "2d", 0.5, 0, 0.5], ["Ge", "4h", 0, 0.2047, 0.5]], "relaxed_in": "r²SCAN", "before_relaxation": {"source": "a guess, made by putting other elements into a known structure and scaling its cell", "space_group": "Immm", "cell": {"a": 4.957, "b": 11.098, "c": 14.181}, "sites": [["Sr", "2a", 0, 0, 0], ["Sr", "4i", 0, 0, 0.3112], ["In", "8l", 0, 0.2742, 0.1466], ["In", "8l", 0, 0.3725, 0.3399], ["Ge", "2d", 0.5, 0, 0.5], ["Ge", "4h", 0, 0.1988, 0.5]]}}, "values": {"formation_energy_eV_per_atom": -0.322, "energy_above_hull_meV_per_atom": 111, "cohesive_energy_eV_per_atom": 2.91, "band_gap_eV": 0.0, "states_at_fermi_level_per_eV_per_atom": 0.39, "unenhanced_sommerfeld_coefficient_mJ_per_K2_per_mol_of_atoms": 0.92, "density_g_per_cm3": 6.18, "volume_Å3_per_atom": 26.86, "magnetic_order": "none", "dimensions_of_bonding": 3, "is_polar": false, "nearest_neighbours_Å": {"In–Ge": 2.83, "In–In": 2.87, "Sr–Ge": 3.28, "Sr–In": 3.58}, "neighbours": {"Sr1": "12 In at 3.58 Å, 4 Ge at 4.14 Å and 2 Sr at 4.39 Å", "Sr2": "4 Ge (2 at 3.28 and 2 at 3.43 Å), 12 In at 3.58 to 4.15 Å and 1 Sr at 4.39 Å", "In1": "3 In (1 at 2.97 and 2 at 3.00 Å), 3 Ge at 3.11 Å and 4 Sr (3 at 3.58 and 1 at 4.00 Å) [3 more In at 3.68 to 3.99 Å]", "In2": "1 Ge at 2.83 Å, 4 In (1 at 2.87, 1 at 2.97 and 2 at 3.00 Å) and 4 Sr (2 at 3.58 and 2 at 3.66 Å)", "Ge1": "4 In at 3.11 Å, 4 Ge at 3.39 Å and 4 Sr at 3.43 Å [distorted cuboctahedron]", "Ge2": "6 In (2 at 2.83 and 4 at 3.11 Å) and 2 Sr at 3.28 Å"}, "lowest_mixture_of_other_formulas": [{"formula": "SrIn2Ge2", "space_group": "P-3m1", "share_of_atoms": 0.536, "formation_energy_eV_per_atom": -0.412, "structure_is_by_analogy": true}, {"formula": "SrIn4", "space_group": "I4/mmm", "share_of_atoms": 0.357, "formation_energy_eV_per_atom": -0.407, "structure_is_from": "the Materials Project"}, {"formula": "SrIn2", "space_group": "P6_3/mmc", "share_of_atoms": 0.107, "formation_energy_eV_per_atom": -0.621, "structure_is_from": "the Materials Project"}], "energy_above_that_mixture_meV_per_atom": 111}, "notes_on_the_results": {"notes": ["DFT reaches this structure both by itself and after a learned potential has taken the relaxation's first steps. No distortion of lower symmetry was looked for, except any that an order of spins or orbitals brings, so the crystal may be unstable against one.", "No lower state came from starting with parallel or opposed spins."]}, "run_times": {"relaxation_and_ground_state": ["The learned potential PET-MAD, first guess at the structure, which DFT may not use (14 atoms): 14 s on 4 vCPUs (AMD EPYC).", "r²SCAN single point, 3 runs (14 atoms): from 17 s (24 k-points, spin-polarised) to 27 s (96 k-points, light settings) on 4 vCPUs, summing to 63 s.", "r²SCAN single point, 8 runs: from 7 s (14 atoms, 288 k-points) to 19 s (28 atoms, 48 k-points, spin-polarised, light settings) on 16 vCPUs, summing to 93 s.", "r²SCAN relaxation, 2 runs (14 atoms): 6 s (40 k-points, 5 steps) and 14 s (135 k-points, 6 steps) on 16 vCPUs.", "r²SCAN single point with band energies (14 atoms, 135 k-points, bands at 114 k-points): 17 s on 16 vCPUs (AMD EPYC).", "Together these used 40 vCPU-minutes."]}}